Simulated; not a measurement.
{"formula": "Ca2Pt3AuSi4", "space_group": "P-4m2", "property": "electric field gradients and quadrupole couplings", "method": {"name": "r²SCAN", "program": "dft", "known_error": "These runs use's own PAW data, which differ from the ground state's."}, "notes": ["The gradients are for atoms at rest. Vzz is the tensor's principal value of largest size. A coupling is the size of eQVzz/h, for the isotope's tabulated quadrupole moment Q (Stone, IAEA, INDC(NDS)-0833, 2021). A site's number counts its element's sites in the structure's order.", "Spin–orbit coupling is left out, which can move the gradients at and beside Pt and Au. In our tests it moved some heavy elements' by next to nothing, and Bi's in Bi₂Se₃ by over half."], "caution": "Some of these results are doubtful; see the notes after them.", "structure": {"cell": {"a": 4.239, "c": 9.889}, "sites": [["Ca", "2g", 0, 0.5, 0.2551], ["Pt", "1a", 0, 0, 0], ["Pt", "2g", 0, 0.5, 0.6221], ["Au", "1b", 0.5, 0.5, 0], ["Si", "1c", 0.5, 0.5, 0.5], ["Si", "1d", 0, 0, 0.5], ["Si", "2g", 0, 0.5, 0.8644]], "relaxed_in": "r²SCAN", "starting_structure": "a calculated one from the Alexandria database"}, "values": {"sites": {"Ca": {"Vzz_1e21_V_per_m2": 1.04, "asymmetry": 0.33, "isotope": "43Ca", "quadrupole_coupling_size_MHz": 1.02, "highest_NQR_line_MHz": 0.217}, "Pt1": {"Vzz_1e21_V_per_m2": null}, "Pt2": {"Vzz_1e21_V_per_m2": 1.22, "asymmetry": 0.33}, "Au": {"Vzz_1e21_V_per_m2": 4.39, "asymmetry": 0.0, "Vzz_axis": "along c", "isotope": "197Au", "quadrupole_coupling_size_MHz": 58.1, "highest_NQR_line_MHz": 29.1}, "Si1": {"Vzz_1e21_V_per_m2": -2.43, "asymmetry": 0.0}, "Si2": {"Vzz_1e21_V_per_m2": -2.52, "asymmetry": 0.0}, "Si3": {"Vzz_1e21_V_per_m2": 0.94, "asymmetry": 0.67}}}, "ground_state": {"method": "r²SCAN", "program": "dft", "energy_above_hull_meV_per_atom": 6, "magnetic_order": "none"}, "notes_on_the_results": {"notes": ["In 10²¹ V/m², Vzz comes out as +0.25 (asymmetry 0.00) at Pt1. That isn't given as a value, since it changes much with the k-points.", "By Löwdin's projections in the DFT code, Au's d orbitals hold 9.55 electrons, and dxy + dx²−y² − (dxz + dyz)/2 − dz² is 0.00, with z along the axis of Vzz. These counts move charge from anions to cations, so they compare only between sites with like neighbours, and to about 0.03 electron. A positive imbalance makes Vzz more positive, but uneven p orbitals, which aren't counted, often outweigh it.", "The gradient at Pt2 is what is left of large parts that cancel.", "The gradient at Au is less sure than the known error says. Those of linear gold(I) were 11 to 38% too small, and those of square-planar gold(III) up to 1.9 mm/s off, most of all where the measured one is near zero.", "At Ca, Pt2, Si1, Si2 and Si3, a coarser mesh of k-points may change the gradient by up to a quarter, or by 0.04 × 10²¹ V/m² where it is small.", "We haven't compared a gradient at Pt2 with measurement, so the known error doesn't cover it."]}, "run_times": {"this_property": ["r²SCAN single point with electric field gradients (10 atoms, 2,250 k-points): 3.2 min on 4 vCPUs (Intel Xeon).", "r²SCAN single point with electric field gradients on a coarser k-mesh as a check (10 atoms, 1,024 k-points): 84 s on 4 vCPUs (Intel Xeon).", "r²SCAN single point (10 atoms, 486 k-points): 32 s on 4 vCPUs (AMD EPYC).", "Together these used 21 vCPU-minutes."]}}